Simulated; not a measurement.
{"formula": "TiPtGe", "space_group": "F-43m", "property": "lattice thermal conductivity", "of": {"temperature_K": 300}, "method": {"name": "the phonons' Boltzmann equation with three-phonon, four-phonon and isotope scattering, and wave-like tunnelling between branches, on forces from r²SCAN", "program": "The DFT code, phono3py 4.13 and FourPhonon 1.3, with our own scripts for the force constants", "known_error": "In our test of r²SCAN near 300 K on 44 crystals that are bonded in three dimensions, it lay typically 13% above single crystals' measured values and 50% above polycrystals', and one in ten was off by a factor of 2."}, "notes": ["The crystal is taken as perfectly ordered, and any mixing of its elements on one kind of site, as in a solid solution, would usually lower the conductivity, and greatly if their masses differ widely.", "The conductivity is a mean over directions, for the perfect lattice as it is at 0 K, whether or not that survives to this temperature.", "The force constants were fitted to the forces in 78 randomly displaced supercells, with Born charges found by perturbation theory with r²SCAN.", "The strongest bonds set the cubic forces' share, which says little of a loosely held atom.", "The carriers' medians are weighted by the heat that each mode carries, and that of the free path needn't be the product of the other two. These medians follow whichever modes still carry the heat, so more scattering can raise them.", "Branches are counted from the lowest at each wavevector.", "The phonons' mesh has 4,913 wavevectors, and a listed mode's share of the heat is that of all its equivalent wavevectors together. The modes nearest Γ also stand for the longer waves that the mesh misses, so their shares, and those of the lowest frequencies, depend on the mesh.", "Tunnelling between branches is in the conductivity, and is left out of the shares of the heat and of the medians.", "The grains' walls are taken to scatter every phonon.", "Wavevectors q are in the reciprocal axes of the conventional cell.", "The values leave out spin–orbit coupling.", "The remaining notes are on the crystal's structure and ground state.", "In an intermetallic compound, boride, carbide or silicide of a transition metal, the gap in r²SCAN can be too wide as well as too narrow.", "With spin–orbit coupling a gap in r²SCAN is usually too narrow, so it needn't be nearer the real one than the gap without."], "values": {"conductivity_W_per_m_K": 27, "isotopically_pure_conductivity_W_per_m_K": 28, "conductivity_in_100_nm_grains_W_per_m_K": 12, "frequency_below_which_heat_is_carried_in_100_nm_grains_cm-1": {"50%": 85, "90%": 143}, "percent_of_heat_by_the_lowest_three_branches_in_100_nm_grains": 91, "lattice_thermal_diffusivity_mm2_per_s": 12, "isochoric_heat_capacity_MJ_per_m3_K": 2.19, "heat_carriers": {"median_free_path_nm": 170, "median_speed_km_per_s": 2.5, "median_lifetime_ps": 44, "percent_of_heat_capacity_that_carries_half_the_heat": 1.4}, "frequency_below_which_heat_is_carried_cm-1": {"50%": 55, "90%": 121}, "percent_of_heat_by_frequency_cm-1": {"0 to 20": 9, "20 to 40": 22, "40 to 60": 21, "60 to 80": 17, "80 to 100": 12, "100 to 120": 8, "120 to 140": 6, "over 140": 5}, "percent_of_heat_by_branch": {"1": 31, "2": 27, "3": 39, "4": 1, "5": 0, "6": 0, "7 to 9": 2}, "modes_that_carry_the_most_heat": [{"branch": 3, "at": "q = (2/17, 0, 0)", "equivalent_wavevectors": 6, "frequency_cm-1": 31, "speed_km_per_s": 4.7, "lifetime_ps": 480, "percent_of_heat": 6.4}, {"branch": 3, "at": "q = (1/17, 1/17, 1/17)", "equivalent_wavevectors": 8, "frequency_cm-1": 30, "speed_km_per_s": 5.2, "lifetime_ps": 250, "percent_of_heat": 5.9}, {"branch": 3, "at": "q = (3/17, 1/17, 1/17)", "equivalent_wavevectors": 24, "frequency_cm-1": 54, "speed_km_per_s": 4.7, "lifetime_ps": 76, "percent_of_heat": 3.2}, {"branch": 2, "at": "q = (1/17, 1/17, 1/17)", "equivalent_wavevectors": 8, "frequency_cm-1": 14, "speed_km_per_s": 2.4, "lifetime_ps": 540, "percent_of_heat": 2.7}, {"branch": 1, "at": "q = (1/17, 1/17, 1/17)", "equivalent_wavevectors": 8, "frequency_cm-1": 14, "speed_km_per_s": 2.4, "lifetime_ps": 540, "percent_of_heat": 2.7}, {"branch": 3, "at": "q = (2/17, 2/17, 0)", "equivalent_wavevectors": 12, "frequency_cm-1": 48, "speed_km_per_s": 4.9, "lifetime_ps": 110, "percent_of_heat": 2.7}, {"branch": 1, "at": "q = (3/17, 1/17, 1/17)", "equivalent_wavevectors": 24, "frequency_cm-1": 28, "speed_km_per_s": 2.8, "lifetime_ps": 160, "percent_of_heat": 2.1}, {"branch": 1, "at": "q = (5/17, 3/17, 1/17)", "equivalent_wavevectors": 48, "frequency_cm-1": 44, "speed_km_per_s": 2.5, "lifetime_ps": 93, "percent_of_heat": 1.9}], "heat_capacity_weighted_anharmonic_linewidth_percent_of_frequency": 0.4, "cubic_forces_at_classical_thermal_displacements_percent_of_harmonic": 14, "four_phonon_percent_of_heat_carrying_phonons_scattering": 3, "tunnelling_percent_of_conductivity": 1}, "structure": {"cell": {"a": 5.948}, "sites": [["Ti", "4a", 0, 0, 0], ["Pt", "4c", 0.25, 0.25, 0.25], ["Ge", "4b", 0.5, 0.5, 0.5]], "relaxed_in": "r²SCAN", "starting_structure": "a calculated one from the Materials Project"}, "ground_state": {"method": "r²SCAN", "program": "dft", "energy_above_hull_meV_per_atom": 0, "magnetic_order": "none"}, "notes_on_the_results": {"notes": ["The conductivity would be 3% higher without four-phonon scattering, and 4% lower in the relaxation-time approximation.", "Our own correction for the longest sound waves, which phono3py's mesh samples poorly, gives 10% of the conductivity.", "By the fitted force constants, the lowest optical mode at Γ is 196 cm⁻¹, with 74% of its kinetic energy on Ge and 26% on Pt; and the lowest mode of the waves that double the cell, at L, is 86 cm⁻¹, moving the atoms mostly across the wavevector, with 79% of its kinetic energy on Pt and 14% on Ge.", "A separate calculation of its harmonic spectrum, by frozen waves, found no imaginary mode at its own wavevectors."]}, "run_times": {"this_property": ["Drawing of randomly displaced supercells: 1 s on 4 vCPUs (AMD EPYC).", "r²SCAN single point, 78 runs: from 15 s (21 atoms, 16 k-points) to 38 s (30 atoms, 18 k-points) on 4 vCPUs (AMD EPYC), summing to 32 min.", "r²SCAN single point, 4 runs (30 atoms): from 22 s (36 k-points) to 27 s (48 k-points) on 16 vCPUs (AMD EPYC), summing to 98 s.", "r²SCAN DFPT permittivity and Born charges with their ground state (3 atoms, 7×7×7 k-mesh, further k-points of its own for the field's response): 12 s on 4 vCPUs (AMD EPYC).", "phono3py and FourPhonon, phonon Boltzmann transport with three-phonon scattering and randomly sampled four-phonon processes, after a fit of force constants to given forces (3 atoms, 4,913 three-phonon q-points): 3.0 min on 16 vCPUs (AMD EPYC).", "Together these used 3.4 vCPU-hours."]}}